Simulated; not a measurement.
{"formula": "Ti6CCl12", "space_group": "P1", "property": "band gap", "method": {"name": "HSE06, without phonons or spin–orbit coupling", "program": "dft", "known_error": "In our tests on 44 magnetic insulators of 3d metals, HSE06 missed the measured gap, mostly an edge of absorption, by 0.7 eV on average, and was usually too wide."}, "notes": ["The least direct gap is taken within one spin.", "HSE06 can hold up moments and open a false gap in a compound that is really a metal, as many with one d electron or a mixed valence are.", "Coordinates of k are in the reciprocal axes of the conventional cell.", "The remaining notes are on the crystal's structure and ground state.", "A non-collinear magnetic order, of which none was calculated, may be lower.", "r²SCAN+U can choose the wrong magnetic order, or give one to a crystal that really has none.", "A U can give moments to a compound with one d electron that really has none, as it does the metal SrVO₃, and VO₂, whose ions really pair.", "With a U, an order of the d orbitals can distort a crystal far more than it really does."], "structure": {"cell": {"a": 7.845, "b": 7.861, "c": 7.866, "alpha": 107.14, "beta": 107.06, "gamma": 107.25}, "sites": [["Ti", "1a", 0, 0, 0], ["Ti", "1a", 0.0673, 0.6012, 0.2082], ["Ti", "1a", 0.14, 0.3405, 0.414], ["Ti", "1a", 0.3369, 0.4062, 0.1393], ["Ti", "1a", 0.7299, 0.1984, 0.0672], ["Ti", "1a", 0.9217, 0.2612, 0.7928], ["C", "1a", 0.0414, 0.2956, 0.1003], ["Cl", "1a", 0.1087, 0.9932, 0.3271], ["Cl", "1a", 0.1735, 0.6704, 0.5468], ["Cl", "1a", 0.2487, 0.3809, 0.7889], ["Cl", "1a", 0.3478, 0.0805, 0.0252], ["Cl", "1a", 0.4005, 0.7476, 0.2487], ["Cl", "1a", 0.4797, 0.4469, 0.4746], ["Cl", "1a", 0.5865, 0.1589, 0.735], ["Cl", "1a", 0.6637, 0.8583, 0.9595], ["Cl", "1a", 0.7222, 0.5221, 0.1793], ["Cl", "1a", 0.8088, 0.2251, 0.4105], ["Cl", "1a", 0.8878, 0.931, 0.6559], ["Cl", "1a", 0.9559, 0.6126, 0.8879]], "relaxed_in": "r²SCAN+U (U = 1.4 eV on Ti)", "starting_structure": "a guess, made by putting other elements into another crystal's structure, and relaxing or resizing it with learned potentials"}, "values": {"band_gap_eV": 1.99, "gap_type": "between opposite spins", "valence_top_at": "zone-boundary point k = (0.5, −0.5, 0.5)", "conduction_bottom_at": "zone-boundary point k = (0.5, 0, −0.5)", "least_direct_gap_eV": 2.01, "least_direct_gap_at": "zone-boundary point k = (0.5, −0.5, 0.5)", "sizes_of_the_largest_moments_within_atomic_spheres_μB": {"Ti": 0.84}}, "ground_state": {"method": "r²SCAN+U", "program": "dft", "energy_above_hull_meV_per_atom": 96, "band_gap_eV": 1.23, "magnetic_order": "ferrimagnetic"}, "notes_on_the_results": {"notes": ["The valence top is in the spin of the positive moments, and the conduction bottom in the other.", "The remaining notes are on the crystal's structure and ground state.", "The crystal's relaxation began in space group R-3 with 19 atoms in the primitive cell, and didn't keep that symmetry.", "Against the structure on which the magnetic orders were first compared, the lowest one's relaxation shifts atoms by up to 0.11 Å."]}, "run_times": {"this_property": ["HSE06 single point with band energies (19 atoms, 3×3×3 k-mesh, bands at 8 k-points, spin-polarised): 3.9 min on 16 vCPUs (Intel Xeon)."]}}